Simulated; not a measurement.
{"formula": "WPd6Cu", "space_group": "P4/mmm", "property": "plasma frequency and Fermi velocity", "method": {"name": "r²SCAN", "program": "The DFT code and BoltzTraP2 26.3.1", "known_error": "In our tests on 28 metals, its plasma frequencies missed the measured ones by 13% in the median and were mostly too high, most of all in the magnets Fe and FeSn, at 1.7 and 2.6 times the measured."}, "notes": ["BoltzTraP2 interpolated the bands from 2754 irreducible k-points. The sums over the Fermi surface are at 300 K, without spin–orbit coupling. The plasma frequency is Drude's, unscreened. All electrons are taken to have one mean free path λ, which isn't calculated. Correlations that make electrons heavier are left out."], "caution": "The crystal's structure or ground state is in some doubt; see the notes after the results.", "structure": {"cell": {"a": 3.891, "c": 7.674}, "sites": [["W", "1a", 0, 0, 0], ["Pd", "1c", 0.5, 0.5, 0], ["Pd", "1d", 0.5, 0.5, 0.5], ["Pd", "4i", 0, 0.5, 0.2453], ["Cu", "1b", 0, 0, 0.5]], "relaxed_in": "r²SCAN", "starting_structure": "a calculated one from the Alexandria database"}, "values": {"plasma_frequency_eV": 3.15, "rms_fermi_velocity_1e5_m_per_s": 3.43, "resistivity_times_mean_free_path_1e-16_ohm_m2": 20.3, "lowest_plasma_frequency_eV": 1.89, "highest_plasma_frequency_eV": 3.62, "resistivity_times_mean_free_path_along_best_axis_1e-16_ohm_m2": 16.2, "resistivity_times_mean_free_path_along_worst_axis_1e-16_ohm_m2": 41.6}, "ground_state": {"method": "r²SCAN", "program": "dft", "energy_above_hull_meV_per_atom": 18, "magnetic_order": "none"}, "notes_on_the_results": {"notes": ["The plasma frequency is 3.62 eV in the ab plane and 1.89 along c, with a root mean square of 3.15. On their own k-mesh, these sums have 0.47 states per eV and atom at the Fermi level.", "The resistivity times λ is 16.2 × 10⁻¹⁶ Ω m² in the ab plane and 41.6 along c, with a harmonic mean of 20.3.", "The remaining notes are on the crystal's structure and ground state.", "Another structure of this formula, one built by analogy with a form of TiPd₆Cu, in space group P4/mmm too but with its atoms arranged differently, lies 17 meV per atom below the crystal."]}, "run_times": {"this_property": ["r²SCAN single point with band energies, 2 runs (8 atoms, 384 k-points): 15 s (bands at 72 k-points) and 22 s (bands at 175 k-points) on 4 vCPUs (AMD EPYC).", "r²SCAN single point with band energies, 10 runs (8 atoms, 384 k-points): from 9 s (bands at 546 k-points) to 24 s (bands at 918 k-points) on 16 vCPUs, summing to 2.6 min.", "BoltzTraP2, band interpolation and Boltzmann transport, 5 runs (8 atoms, 9 bands): from 3 s (72 irreducible k-points) to 66 s (2,754 irreducible k-points) on 4 vCPUs (AMD EPYC), summing to 90 s.", "Together these used 50 vCPU-minutes."]}}